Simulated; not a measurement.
{"formula": "Sc2HfP", "space_group": "Cmcm", "property": "electric field gradients and quadrupole couplings", "method": {"name": "r²SCAN", "program": "dft", "known_error": "In our tests on 74 crystals, 83 quadrupole couplings of various elements lay typically 10% from the measured ones, and within 25% four times in five, though small ones can be far off."}, "notes": ["The gradients are for atoms at rest. Vzz is the tensor's principal value of largest size. A coupling is the size of eQVzz/h, for the isotope's tabulated quadrupole moment Q (Stone, IAEA, INDC(NDS)-0833, 2021).", "Spin–orbit coupling is left out, which can move the gradients at and beside Hf. In our tests it moved some heavy elements' by next to nothing, and Bi's in Bi₂Se₃ by over half."], "caution": "Some of these results are doubtful; see the notes after them.", "structure": {"cell": {"a": 3.572, "b": 10.6, "c": 8.327}, "sites": [["Sc", "8f", 0, 0.1396, 0.0484], ["Hf", "4c", 0, 0.4333, 0.25], ["P", "4c", 0, 0.7438, 0.25]], "relaxed_in": "r²SCAN", "starting_structure": "a calculated one from the Alexandria database"}, "values": {"sites": {"Sc": {"Vzz_1e21_V_per_m2": 0.67, "asymmetry": 0.5, "Vzz_axis": "at 80° to its shortest bond (to P)", "isotope": "45Sc", "quadrupole_coupling_size_MHz": 3.55, "highest_NQR_line_MHz": 0.741}, "Hf": {"Vzz_1e21_V_per_m2": -20.2, "asymmetry": 0.38, "isotope": "177Hf", "quadrupole_coupling_size_MHz": 1648, "highest_NQR_line_MHz": 348}, "P": {"Vzz_1e21_V_per_m2": -2.13, "asymmetry": 0.92}}}, "ground_state": {"method": "r²SCAN", "program": "dft", "energy_above_hull_meV_per_atom": 57, "magnetic_order": "none"}, "notes_on_the_results": {"notes": ["At Hf and P, a coarser mesh of k-points may change the gradient by up to a quarter, or by 0.04 × 10²¹ V/m² where it is small.", "Where the asymmetry is near 1, Vzz's sign and axis say little."]}, "run_times": {"this_property": ["r²SCAN single point with electric field gradients, 2 runs (8 atoms): 15 s (2,592 k-points) and 16 s (1,176 k-points) on 16 vCPUs (AMD EPYC)."]}}